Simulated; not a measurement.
{"formula": "ZnCrP2O7", "space_group": "P-1", "property": "magnetocrystalline anisotropy and orbital moments", "method": {"name": "r²SCAN with spin–orbit coupling, in the projected form, by second variation", "program": "dft", "known_error": "Our tests hardly cover such a crystal, and so don't give its error. r²SCAN has no unique form for spins that can tilt. On 60 random magnets with small cells, in the DFT code but with older PAW data and coarser k-meshes, the spin–orbit part in its multicollinear form, which we trust less, differed from the projected form's by a median of 21%, and had the other sign for 6. In the projected form, second variation came within 10% of self-consistent runs for 56 of the 58 of those that had both."}, "notes": ["These values belong to the calculated collinear order, which may well not be the real one, and another order would have others.", "The anisotropy field is 2K/M, the magnetic hardness is √(K/μ₀M²), and the bound on the energy product is for a coercivity as large as that field.", "None of the insulators with first-row d³ or high-spin d⁵ ions that we set against measurement had a measured anisotropy over 0.3 meV per magnetic atom. Where the calculated one was larger, PBE and r²SCAN have differed by as much as a factor of two or three.", "The anisotropy is for 0 K, and includes the dipolar energy. We haven't tested the orbital moments against measurements.", "The remaining notes are on the crystal's structure and ground state.", "In our tests on oxides, the gap in r²SCAN with a U missed measured ones by 0.5 eV on average, and was about as often too wide as too narrow.", "r²SCAN+U can choose the wrong magnetic order, or give one to a crystal that really has none."], "caution": "Some of these results are doubtful; see the notes after them.", "structure": {"cell": {"a": 5.427, "b": 6.427, "c": 7.469, "alpha": 80.75, "beta": 87.35, "gamma": 71.97}, "sites": [["Zn", "2i", 0.1729, 0.3446, 0.3558], ["Cr", "2i", 0.2185, 0.8413, 0.824], ["P", "2i", 0.2787, 0.8002, 0.3826], ["P", "2i", 0.3146, 0.3144, 0.9078], ["O", "2i", 0.1068, 0.6512, 0.4296], ["O", "2i", 0.1177, 0.0426, 0.3236], ["O", "2i", 0.1429, 0.5457, 0.8278], ["O", "2i", 0.1967, 0.136, 0.8911], ["O", "2i", 0.4044, 0.3086, 0.1004], ["O", "2i", 0.4197, 0.7226, 0.2022], ["O", "2i", 0.4706, 0.7779, 0.5294]], "relaxed_in": "r²SCAN+U (U = 1 eV on Cr)", "starting_structure": "a calculated one from the Materials Project"}, "values": {"anisotropy_constant_MJ_per_m3": 0.54, "anisotropy_energy_meV_per_magnetic_atom": 0.42, "easy_axis": "[−0.67 −0.08 1]", "hard_axis": "[1 −0.31 0.33]", "direction_is_clear_of_the_known_error": null, "anisotropy_field_T": 3.6, "magnetic_hardness_parameter": 2.17, "bound_on_the_energy_product_kJ_per_m3": 29, "spin_magnetisation_T": 0.38, "orbital_moments_μB": {"spins along [−0.67 −0.08 1]": {"Cr": -0.033}, "spins along [−0.04 1 0.04]": {"Cr": -0.011}}}, "ground_state": {"method": "r²SCAN+U", "program": "dft", "energy_above_hull_meV_per_atom": 28, "magnetic_order": "ferromagnetic", "kind_of_order_is_decided_in_this_method": false}, "notes_on_the_results": {"notes": ["These values may be far off, even in sign, since it is an insulator whose Cr has 4 of one spin's d orbitals, and none of the other's, over 80% full.", "Spin–orbit coupling is added to the collinear state by second variation. In r²SCAN the spin moments within atomic spheres are Cr 3.09 μB. This calculation leaves out the U, so its moments and gap differ from the ground state's. Without spin–orbit coupling, and on a rough k-mesh, the gap is about 1.9 eV.", "The easiest direction comes out as [−0.67 −0.08 1]. Spins along [−0.04 1 0.04] cost 0.42 meV per magnetic atom more, and along [1 −0.31 0.33], the hardest, 0.44. The barrier between the first two is K = 0.54 MJ/m³.", "In meV per magnetic atom, the energy along [−0.04 1 0.04] less that along [−0.67 −0.08 1] is made of +0.42 from spin–orbit coupling in second variation and +0.00 from the dipolar fields between the atoms (without a sample's shape). Half the change in each element's spin–orbit energy is Zn +0.00, Cr +0.42, P +0.00, O +0.00. That splits what two elements cause together equally between them, and would add up to the first part if second order were exact.", "Orbital moments are means over a site's atoms, projected on orthogonalised (Löwdin) atomic orbitals, in second variation, and positive where parallel to the atom's spin.", "The dipolar part is summed over the spin density of the run without spin–orbit coupling. It leaves out each atom's field on itself, taking an atom to be all the points that lie nearest to it. With touching spheres as the atoms, it would be +0.03 meV per magnetic atom, in place of +0.00.", "In its projected form, r²SCAN sees the spin density only along the direction that is being tested, so a tilt of the spins away from that direction has no exchange field.", "The finest k-mesh has 384 points, with a smearing of 0.05 eV. The directions are compared by their free energies at that smearing. The PAW data and the cutoff, of 594 eV, are the defaults of the DFT code.", "The remaining notes are on the crystal's structure and ground state.", "The magnetic order is undecided, since the lowest states are too close to rank with confidence.", "The gap depends on the order: in r²SCAN+U and on the same k-points, another state, with opposed spins and no net moment, has a gap that is 0.20 eV wider."]}, "run_times": {"this_property": ["r²SCAN single point (22 atoms, 48 k-points, spin-polarised): 33 s on 4 vCPUs (Intel Xeon).", "NumPy and SciPy, dipolar sum over the spin density: 20 s on 4 vCPUs (Intel Xeon).", "r²SCAN single point with force-theorem magnetic anisotropy, continued from the converged state (22 atoms, 48 k-points, 384-point k-mesh for the non-self-consistent bands, spin-polarised): 4.4 min on 4 vCPUs (Intel Xeon).", "Together these used 21 vCPU-minutes."]}}